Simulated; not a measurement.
{"formula": "Sc2PtGe2", "space_group": "P4/mbm", "property": "relaxed structure and formation energy", "method": {"name": "r²SCAN", "program": "dft", "known_error": "On alloys and other crystals with few anions or none in our tests, it missed measured formation enthalpies by 0.05 eV per atom and volumes by 1.5% on average. Its competing phases and elements may have used any of our builds. Put on one zero, their energies agreed within 0.13 meV per atom in nine of ten, but about one magnetic run in fifty ended in another state."}, "notes": ["A learned potential took the relaxation's first steps, and DFT finished it. No distortion of lower symmetry was looked for, except any that an order of spins or orbitals brings, so the crystal may be unstable against one.", "The values with spin–orbit coupling rest on a further run, with no atom moved. All the others leave it out.", "The hull is built from a list of measured and predicted phases of these elements, in the same method. Most of those were relaxed by a learned potential and then loosely by DFT, which in a few left the potential's cell as it was.", "In our tests the cohesive energies of 22 transition metals missed by 0.4 eV per atom on average, and a compound carries its elements' errors in proportion.", "The states at the Fermi level are averaged over about 0.1 eV.", "The formation energy is relative to hcp Sc (ferromagnetic in r²SCAN, unlike the real metal; the moments lower that metal by about 40 meV per Sc atom), fcc Pt and diamond Ge.", "Our list of phases has no other structure of this formula, so none was compared."], "structure": {"cell": {"a": 6.485, "c": 4.202}, "sites": [["Sc", "4g", 0.1702, 0.6702, 0], ["Pt", "2b", 0, 0, 0.5], ["Ge", "4h", 0.3625, 0.8625, 0.5]], "relaxed_in": "r²SCAN", "before_relaxation": {"source": "a calculated one from the Alexandria database", "space_group": "P4/mbm", "cell": {"a": 6.536, "c": 4.207}, "sites": [["Sc", "4g", 0.1698, 0.6698, 0], ["Pt", "2b", 0, 0, 0.5], ["Ge", "4h", 0.3623, 0.8623, 0.5]]}}, "values": {"formation_energy_eV_per_atom": -1.015, "energy_above_hull_meV_per_atom": 32, "cohesive_energy_eV_per_atom": 5.31, "band_gap_eV": 0.0, "states_at_fermi_level_per_eV_per_atom": 0.4, "unenhanced_sommerfeld_coefficient_mJ_per_K2_per_mol_of_atoms": 0.94, "density_g_per_cm3": 8.09, "volume_Å3_per_atom": 17.67, "magnetic_order": "none", "formation_energy_with_spin_orbit_eV_per_atom": -1.008, "band_gap_with_spin_orbit_eV": 0.0, "states_at_fermi_level_with_spin_orbit_per_eV_per_atom": 0.4, "dimensions_of_bonding": 3, "is_polar": false, "nearest_neighbours_Å": {"Pt–Ge": 2.51, "Sc–Ge": 2.74}, "neighbours": {"Sc": "6 Ge (2 at 2.74 and 4 at 2.91 Å), 5 Sc (1 at 3.12 and 4 at 3.40 Å) and 4 Pt at 3.19 Å", "Pt": "4 Ge at 2.51 Å and 8 Sc at 3.19 Å [cuboctahedron]", "Ge": "2 Pt at 2.51 Å, 1 Ge at 2.52 Å and 6 Sc (2 at 2.74 and 4 at 2.91 Å)"}, "lowest_mixture_of_other_formulas": [{"formula": "ScPtGe", "space_group": "Pnma", "share_of_atoms": 0.6, "formation_energy_eV_per_atom": -1.149, "structure_is_from": "the Materials Project"}, {"formula": "ScGe", "space_group": "Cmcm", "share_of_atoms": 0.4, "formation_energy_eV_per_atom": -0.895, "structure_is_from": "the Materials Project"}], "energy_above_that_mixture_meV_per_atom": 32}, "notes_on_the_results": {"notes": ["The relaxed crystal is itself among the listed phases, one from OQMD.", "No lower state came from starting with parallel spins."]}, "run_times": {"relaxation_and_ground_state": ["The learned potential PET-MAD, first guess at the structure, which DFT may not use (10 atoms): 11 s on 4 vCPUs (AMD EPYC).", "r²SCAN single point, 5 runs (10 atoms): from 9 s (180 k-points, light settings) to 16 s (504 k-points) on 4 vCPUs (AMD EPYC), summing to 65 s.", "r²SCAN relaxation (10 atoms, 192 k-points, 4 steps): 17 s on 4 vCPUs (AMD EPYC).", "r²SCAN single point with band energies (10 atoms, 250 k-points, bands at 138 k-points): 9 s on 16 vCPUs (AMD EPYC).", "r²SCAN single point with density of states (10 atoms, 175 k-points, 1,400-point k-mesh for the density of states): 8 s on 16 vCPUs (AMD EPYC).", "r²SCAN+SOC single point with density of states (10 atoms, 175 k-points, 1,400-point k-mesh for the density of states): 29 s on 16 vCPUs (AMD EPYC).", "Together these used 18 vCPU-minutes."]}}